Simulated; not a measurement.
{"material": "amorphous Hf₇₉Ta₁₁Al₁₀ oxide", "family": "amorphous high-κ oxides", "design": {"base": "Hf", "second": "Ta", "second_percent": 11, "third": "Al", "third_percent": 10, "fourth": null, "fourth_percent": 0, "nitrogen": 0}, "nominal_atomic_percent": {"Al": 3.33, "Hf": 26.29, "O": 66.72, "Ta": 3.66}, "method": "One cell of this glass, which learned potentials quenched from the melt and DFT then relaxed. One cell's values scatter about the glass's. Springs kept the hot anions from pairing. So fast a quench leaves more disorder than a real glass has, and the composition may really crystallise or unmix. VASP then calculated the cells in r²SCAN+rVV10 at one k-point, without spin. A cell counts as relaxed if no force is over 0.15 eV/Å. A learned potential proposes how the ions follow a strain or a field, and directions in which it slides are pinned. That can leave one cell's modulus a fifth too high. The moduli are Voigt's averages, an upper bound. Neighbours are counted within 1.32 times the cation's usual distance to its three nearest anions, and their means are over the cations. The mean bond length averages each kind of bond's median. The formation energy is from the elements' crystals and molecules, whose runs had their own cutoff and k-meshes, with no correction. The electrons' responses are plain r²SCAN's. The spectrum is of independent electrons on a finer mesh, with the empty bands raised by HSE06's shift. Tauc's line is fitted where α is 30,000 to 200,000 per cm, and no gap is given where it ends well below the cells' lowest transitions. The index is at 633 nm, from ε∞ in a finite field, with that spectrum's dispersion.", "check_against_measurements": {"summary": "Against measurements on dense films and bulk glasses of oxides and oxynitrides, this method's mean error, and its root-mean-square error in a change, were: density 1% low and 5% (45 cases); Young's modulus 18% low and 21% (29 cases); index 1% high and 3% (34 cases); dielectric constant κ 3% low and 37% (76 cases); Tauc gap 13% low and 23% (31 cases, and 1 with no value). Over amorphous materials of all sorts, they were 1% high and 2% for 50 bond lengths, and 1% high and 13% for 53 coordination numbers. No formation energy or thermal conductivity was compared.", "properties": {"density": {"bar": "met", "least_change_taken_as_resolved": "12%"}, "Young's modulus": {"bar": "missed, with an error in a change of 21% (23% among films), against a bar of 11% and 64% for predicting no change", "least_change_taken_as_resolved": "26%"}, "refractive index": {"bar": "missed, with an error in a change of 4.1% among films, against a bar of 3.5% and 19% for predicting no change", "least_change_taken_as_resolved": "7%"}, "dielectric constant κ": {"bar": "missed, with an error in a change of 37% (45% among films), against a bar of 15% and 90% for predicting no change", "least_change_taken_as_resolved": "57%"}, "Tauc gap": {"bar": "missed, with an error in a change of 23%, against a bar of 9% and 39% for predicting no change", "least_change_taken_as_resolved": "26%"}, "mean bond length": {"bar": "missed, with an error in a change of 2.7% among films, against a bar of 2% and 22% for predicting no change", "least_change_taken_as_resolved": "4%"}, "mean coordination number": {"bar": "missed, with an error in a change of 13% (15% among films), against a bar of 10% and 69% for predicting no change", "least_change_taken_as_resolved": "17%"}}}, "atoms_in_the_cell": {"Al": 3, "Hf": 27, "O": 66, "Ta": 3}, "density_g_per_cm3": 9.374, "youngs_modulus_gpa": 200.29, "mean_coordination": 6.606, "mean_bond_length_angstrom": 2.089, "formation_energy_ev_per_atom": -3.641, "bulk_modulus_gpa": 168.373, "shear_modulus_gpa": 76.932, "failures": [], "structure_from_the_learned_potential": {"cubic_cell_side_angstrom": 10.503, "positions_angstrom": {"Al": [[0.39, 10.054, 0.809], [9.164, 8.312, 4.823], [0.903, 2.342, 1.001]], "Hf": [[7.334, 4.08, 3.63], [0.668, 7.128, 10.166], [5.784, 7.543, 4.693], [7.802, 7.231, 1.774], [6.006, 0.916, 3.445], [4.22, 8.574, 2.202], [8.74, 1.522, 5.233], [8.467, 1.313, 1.33], [1.393, 1.939, 6.691], [1.706, 4.392, 8.679], [0.892, 6.999, 6.419], [1.607, 7.306, 3.106], [7.002, 7.084, 9.079], [4.543, 1.897, 7.147], [3.4, 9.773, 5.247], [6.071, 4.813, 6.767], [3.286, 5.372, 5.247], [2.905, 4.862, 1.326], [3.636, 2.732, 3.885], [6.162, 10.137, 10.093], [0.595, 10.456, 3.651], [4.058, 7.521, 7.842], [9.387, 1.642, 8.641], [9.124, 4.799, 6.345], [8.953, 4.605, 0.306], [0.591, 3.951, 3.585], [3.455, 1.216, 0.613]], "O": [[1.888, 0.637, 5.02], [2.376, 8.577, 6.683], [0.397, 5.024, 7.145], [0.404, 0.317, 7.519], [2.924, 2.976, 7.655], [5.741, 3.31, 8.191], [8.276, 0.696, 7.182], [1.03, 5.507, 2.148], [5.038, 8.878, 6.357], [7.41, 8.466, 5.409], [4.878, 6.365, 6.113], [2.287, 3.066, 0.057], [6.875, 0.518, 5.229], [3.691, 4.742, 3.35], [9.863, 2.655, 6.498], [8.44, 3.298, 9.261], [1.544, 0.702, 1.626], [2.434, 0.37, 9.641], [7.055, 8.371, 0.259], [7.916, 0.657, 9.937], [8.834, 7.906, 3.174], [3.209, 6.937, 1.759], [8.019, 5.265, 2.146], [5.757, 0.391, 7.998], [9.305, 4.392, 4.331], [6.751, 0.222, 1.696], [5.218, 1.689, 10.248], [4.097, 1.244, 2.551], [1.347, 5.811, 4.635], [0.315, 9.3, 9.763], [9.669, 10.36, 2.083], [5.345, 6.028, 8.437], [7.304, 3.044, 1.035], [7.459, 3.453, 5.804], [2.727, 8.19, 9.216], [7.811, 8.648, 8.004], [4.702, 4.222, 0.576], [7.041, 5.309, 10.221], [9.458, 10.155, 4.879], [0.828, 8.305, 1.453], [10.233, 1.287, 0.047], [5.894, 7.418, 2.62], [4.537, 3.738, 5.79], [7.748, 5.677, 7.549], [7.915, 1.953, 3.356], [0.581, 8.373, 4.584], [4.383, 9.823, 0.676], [10.468, 1.901, 3.978], [6.713, 5.661, 4.71], [9.144, 6.781, 0.206], [2.084, 3.066, 2.428], [2.534, 9.328, 3.246], [9.996, 3.261, 1.632], [4.414, 1.205, 5.193], [2.003, 3.395, 5.101], [9.48, 6.801, 5.805], [0.101, 5.049, 9.802], [2.379, 5.759, 10.073], [3.51, 7.346, 4.361], [2.646, 5.922, 7.214], [5.641, 2.966, 3.483], [5.075, 9.498, 3.859], [0.649, 2.676, 8.526], [0.414, 7.556, 8.215], [3.048, 0.436, 7.191], [5.437, 8.468, 8.97]], "Ta": [[6.937, 9.833, 6.857], [1.708, 9.654, 8.423], [6.119, 3.542, 10.137]]}}, "structure_relaxed_by_dft": {"cubic_cell_side_angstrom": 10.481, "positions_angstrom": {"Al": [[0.374, 10.036, 0.827], [9.093, 8.274, 4.843], [0.89, 2.338, 1.003]], "Hf": [[7.325, 4.038, 3.582], [0.59, 7.098, 10.203], [5.766, 7.508, 4.632], [7.691, 7.224, 1.744], [5.993, 0.884, 3.5], [4.192, 8.572, 2.147], [8.661, 1.468, 5.296], [8.432, 1.311, 1.363], [1.394, 1.942, 6.695], [1.703, 4.394, 8.681], [0.906, 6.989, 6.401], [1.602, 7.265, 3.121], [7.187, 7.093, 9.014], [4.552, 1.901, 7.118], [3.388, 9.757, 5.192], [6.09, 4.803, 6.736], [3.286, 5.331, 5.241], [2.882, 4.876, 1.321], [3.619, 2.693, 3.861], [6.129, 10.182, 10.062], [0.556, 10.422, 3.674], [4.145, 7.54, 7.725], [9.372, 1.596, 8.634], [9.142, 4.743, 6.326], [8.903, 4.575, 0.326], [0.577, 3.911, 3.587], [3.42, 1.22, 0.614]], "O": [[1.883, 0.651, 4.989], [2.346, 8.584, 6.606], [0.435, 5.02, 7.138], [0.411, 0.318, 7.523], [2.917, 2.994, 7.653], [5.711, 3.362, 8.193], [8.238, 0.64, 7.225], [0.996, 5.489, 2.139], [4.986, 8.869, 6.26], [7.356, 8.385, 5.483], [4.902, 6.331, 6.063], [2.244, 3.123, 0.053], [6.823, 0.44, 5.301], [3.651, 4.723, 3.329], [9.807, 2.635, 6.527], [8.378, 3.229, 9.325], [1.536, 0.696, 1.642], [2.383, 0.434, 9.612], [6.854, 8.323, 0.23], [7.906, 0.623, 9.95], [8.626, 7.931, 3.204], [3.17, 6.935, 1.745], [8.035, 5.289, 2.136], [5.756, 0.515, 8.009], [9.28, 4.385, 4.31], [6.713, 0.226, 1.706], [5.199, 1.715, 10.26], [4.087, 1.207, 2.548], [1.337, 5.78, 4.639], [0.367, 9.251, 9.774], [9.628, 10.329, 2.102], [5.437, 6.143, 8.404], [7.274, 3.066, 1.121], [7.437, 3.43, 5.779], [3.017, 8.35, 9.128], [8.13, 8.559, 7.932], [4.672, 4.254, 0.565], [7.013, 5.291, 10.193], [9.408, 10.099, 4.906], [0.755, 8.257, 1.483], [10.21, 1.265, 0.068], [5.813, 7.344, 2.574], [4.544, 3.722, 5.782], [7.797, 5.596, 7.547], [7.881, 1.904, 3.399], [0.529, 8.337, 4.543], [4.34, 9.82, 0.613], [10.407, 1.889, 4.021], [6.702, 5.619, 4.661], [9.003, 6.82, 0.092], [2.067, 3.04, 2.413], [2.515, 9.284, 3.222], [9.953, 3.226, 1.656], [4.406, 1.192, 5.157], [2.003, 3.375, 5.098], [9.468, 6.768, 5.809], [0.057, 5.049, 9.798], [2.325, 5.826, 10.048], [3.483, 7.306, 4.355], [2.691, 5.96, 7.183], [5.618, 2.943, 3.484], [5.064, 9.444, 3.804], [0.626, 2.689, 8.519], [0.602, 7.565, 8.244], [3.041, 0.455, 7.161], [5.795, 8.652, 8.552]], "Ta": [[6.907, 9.672, 6.986], [1.74, 9.613, 8.396], [6.104, 3.539, 10.131]]}}, "run_times": ["melt and quench on the learned potential PET-MAD-S 1.6 (with VASP's single points, to correct its pressure), 6 runs (99 to 102 atoms): 3,009 to 6,540 s each on 4 vCPUs (Intel Xeon).", "r²SCAN+rVV10 relaxation in VASP, 6 runs (99 to 102 atoms): 423 to 1,664 s each on 16 vCPUs (AMD EPYC).", "r²SCAN response to a field in VASP, 4 runs (99 to 102 atoms): 1,259 to 1,919 s each on 16 vCPUs (AMD EPYC, Intel Xeon).", "r²SCAN+rVV10 force constants in VASP, 4 runs (99 to 102 atoms): 581 to 1,580 s each on 16 vCPUs (AMD EPYC, Intel Xeon).", "r²SCAN+rVV10 elastic constants in VASP, 6 runs (99 to 102 atoms): 633 to 1,279 s each on 16 vCPUs (AMD EPYC, Intel Xeon).", "HSE06 levels in VASP, 4 runs (99 to 102 atoms): 184 to 438 s each on 16 vCPUs (AMD EPYC).", "r²SCAN optical spectrum in VASP, 4 runs (99 to 102 atoms): 506 to 1,109 s each on 16 vCPUs (AMD EPYC, Intel Xeon)."]}